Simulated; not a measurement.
{"material": "amorphous SiO₂/largely crystalline HfO₂ with an oxide layer of 50% Nb and 50% Zr, at 10.9×10¹⁴ cations/cm²", "family": "thinner and thicker dipole layers between amorphous silica and largely crystalline hafnia", "design": {"dopant": "Zr", "codopant": "Nb", "share": 50, "cations": 12}, "added_cations_1e14_per_cm2": {"Nb": 5.44, "Zr": 5.44}, "method": "Learned potentials made this structure. NEP89 quenched the two films, and PET-MAD relaxed them, and then, with every mass set to 25 u, melted the middle of the stack at 5000 K, held it at 3200 K for 4.5 ps, cooled it to 1400 K in 9 ps and then to 100 K, and relaxed it. r²SCAN at 500 eV (PAW, Γ point, dipole correction) then relaxed it for up to 12 steps, towards 0.12 eV/Å. Atoms tagged 0 stayed where the potentials put them, and those tagged 2 moved as one body. The undoped stacks' and crystalline oxides' values were calculated beforehand in the DFT code, with the same PAW files. A threshold shift is the vacuum step of a blank, which is the same stack with a layer of HfO₂, less this stack's. The blank's layer has as many cations as this one. What HSE06 adds to the blank is taken from a blank with eight. No cell was tested for whether bonds still join the silica to the hafnia.", "check_against_measurements": "At this dose the method failed its check. With La, Al and Y, mean shifts from the blank were 0.37 V off, where predicting no shift gives 0.29, though the three came out in the measured order. From the stack with no layer, which wasn't the check's zero, they were 0.20 V off. The measured values were interpolated or scaled from other doses, and the other elements and quantities are unchecked at this one. No measured shift was compared for Nb. No measured shift was compared for Zr.", "limits": "There is no silicon channel, gate metal or fixed charge, and the layer was put at the interface by hand. The potentials have no explicit long-range electrostatics. PET-MAD's energies favour large dipoles more than r²SCAN's do, so it probably exaggerates differences between layers. The slab's free faces can set its gap. The melt's height is fixed by an assumed volume for each oxide, which the added thickness mostly repeats.", "note": "This is one small glass. Its step scatters from glass to glass by 0.6 to 1.2 V, depending on the layer, so only the mean of many is a prediction. A state's shares are as the DFT code divides it among the atoms, and another division would give other shares.", "zero_of_the_shifts": "The blank only adds HfO₂ to HfO₂, which should shift nothing, yet its vacuum step lies 0.41 ± 0.05 V from that of the stack with no layer, for an unknown cause. So the zero of these shifts is unsure by about that much, and those from the blank were mostly more negative than the measured ones. This layer's mean shift is negative from the blank and positive from the stack with no layer, so the calculation doesn't show which way it moves a threshold.", "threshold_shift_of_all_cells_V": {"mean": -0.252, "standard_error": 0.07, "cells": 127, "mean_from_the_stack_with_no_layer": 0.148}, "r2SCAN": {"vacuum_step_hafnia_less_silica_eV": -1.475, "slab_gap_eV": 3.114, "highest_filled_state_shares": {"Si": 0.03, "O": 0.96, "Hf": 0.0, "Zr": 0.0, "Nb": 0.01}, "lowest_empty_state_shares": {"Si": 0.0, "O": 0.29, "Hf": 0.06, "Zr": 0.01, "Nb": 0.65}, "threshold_shift_V": 0.16, "largest_force_left_eV_per_angstrom": 0.112, "dopants": {"Nb": {"effective_coordination_number": 4.58, "oxygen_bond_angstrom": 1.925, "share_of_its_oxygens_on_Si": 0.23, "share_of_its_oxygens_on_Hf": 0.53}, "Zr": {"effective_coordination_number": 5.35, "oxygen_bond_angstrom": 2.077, "share_of_its_oxygens_on_Si": 0.19, "share_of_its_oxygens_on_Hf": 0.42}}, "Si_O_Si_bridges": 43, "oxygens_on_one_Si": 10, "O_O_bonds": 0}, "structure_from_the_learned_potentials": {"cell_angstrom": [10.5, 10.5, 31.0], "elements": "Si Si Si Si O Si O O O O O O O O Si O Si O O O O Si Si O Si O Si Si O Si O Si O O Si O O Si Si O Si O O O Si O Si O O O O O O O O Si O O O Si O O O O O O Si O O O Si O O O O Hf Hf Hf O O Hf O Hf O Hf O O Hf O O Hf Hf O O Hf Hf O O Hf Hf O O O O Hf O O Hf O Hf O O Hf O O O O O O O Hf O O O O Hf Hf O O O O O Hf Hf O O O O O O O O Hf Hf O O Zr O O Zr O O Nb O O O O Nb Nb O Zr O O O O Zr O O Nb Zr O O O O O Zr O O O O Nb O Nb", "tags": "101101010100101010011001100100000010100100011100110111110010110101011110122222222111122111122121111111221112212121212212111211212211122212122222111111111111111111111111111111111111111", "positions_angstrom": [[2.283, 1.05, 13.873], [0.029, 0.477, 6.244], [3.109, 2.474, 11.641], [1.923, 0.499, 9.844], [0.359, 4.674, 5.604], [8.413, 3.079, 11.48], [9.82, 3.483, 7.626], [8.178, 1.516, 11.781], [0.684, 6.24, 7.814], [6.902, 9.709, 11.6], [0.181, 1.954, 5.592], [3.672, 9.9, 7.896], [9.743, 7.785, 10.038], [10.15, 7.222, 5.615], [4.278, 4.081, 9.458], [7.643, 7.976, 5.693], [10.187, 6.424, 9.168], [6.54, 6.491, 7.491], [8.519, 3.264, 5.324], [3.145, 9.947, 10.285], [2.857, 6.359, 11.857], [5.299, 6.483, 8.503], [2.772, 0.63, 7.294], [2.174, 3.756, 12.116], [8.27, 0.009, 11.236], [7.267, 3.893, 7.546], [9.726, 9.904, 8.764], [0.704, 3.448, 12.958], [4.418, 3.445, 7.995], [9.18, 8.419, 6.12], [9.658, 9.838, 5.444], [4.358, 3.107, 6.425], [4.987, 6.878, 5.413], [2.139, 1.494, 8.522], [6.227, 5.024, 12.753], [1.559, 10.446, 6.452], [8.062, 1.56, 18.391], [0.732, 6.16, 6.184], [6.57, 6.749, 5.903], [5.045, 7.987, 9.173], [3.713, 6.039, 6.075], [9.44, 8.628, 7.739], [3.912, 6.239, 7.679], [4.264, 2.879, 10.584], [3.623, 8.808, 9.181], [4.658, 8.479, 12.82], [8.556, 4.02, 8.501], [9.779, 0.637, 7.688], [6.244, 6.459, 12.009], [0.769, 7.873, 12.248], [2.232, 6.563, 5.682], [9.854, 3.555, 12.108], [5.432, 5.247, 9.56], [9.574, 9.79, 11.854], [8.452, 3.21, 9.87], [9.799, 8.164, 11.695], [7.074, 5.351, 5.253], [8.817, 5.601, 8.824], [7.162, 3.932, 12.009], [9.993, 3.36, 6.015], [0.677, 5.789, 10.301], [1.9, 1.564, 11.032], [3.708, 4.437, 5.727], [0.653, 10.041, 9.56], [3.584, 1.677, 6.336], [1.084, 4.666, 13.96], [7.146, 3.866, 5.921], [2.893, 4.856, 9.66], [2.551, 7.597, 9.547], [8.444, 10.339, 9.636], [2.254, 6.168, 10.346], [5.812, 2.971, 5.691], [3.747, 4.374, 15.191], [0.671, 6.707, 25.694], [7.674, 6.707, 25.687], [4.174, 0.088, 24.217], [5.923, 2.753, 25.317], [7.673, 0.09, 24.218], [5.923, 4.223, 23.925], [9.425, 6.752, 23.732], [9.422, 2.752, 25.324], [4.179, 8.986, 22.25], [6.483, 10.419, 17.593], [7.367, 7.867, 21.625], [0.855, 0.11, 20.165], [5.924, 6.751, 23.732], [9.424, 4.224, 23.933], [4.46, 4.129, 17.078], [0.833, 10.262, 18.258], [6.273, 5.08, 19.713], [6.149, 6.723, 18.131], [7.674, 5.338, 24.214], [7.669, 3.9, 25.745], [0.772, 9.601, 22.067], [0.674, 5.34, 24.22], [1.192, 3.484, 17.84], [0.198, 6.853, 18.084], [9.438, 9.752, 20.234], [9.128, 8.632, 21.894], [2.439, 4.716, 21.179], [0.613, 4.542, 22.122], [7.291, 2.706, 20.789], [2.42, 1.504, 23.735], [2.422, 9.476, 23.933], [9.377, 3.593, 21.708], [5.008, 7.941, 19.741], [8.051, 6.893, 19.051], [0.671, 0.09, 24.22], [5.925, 1.5, 23.734], [5.906, 9.14, 21.246], [2.419, 6.755, 23.736], [2.5, 9.222, 20.049], [4.173, 5.339, 24.216], [2.571, 8.158, 17.219], [4.175, 6.705, 25.69], [7.655, 10.37, 22.083], [9.422, 9.475, 23.928], [4.174, 3.898, 25.743], [10.194, 7.173, 21.015], [5.924, 9.473, 23.928], [5.904, 4.312, 21.468], [9.951, 1.79, 20.852], [8.656, 3.199, 14.811], [0.673, 1.458, 25.695], [9.161, 4.423, 19.866], [8.15, 0.856, 20.324], [2.423, 2.752, 25.32], [4.823, 0.677, 20.823], [7.672, 9.149, 25.745], [0.67, 9.15, 25.746], [8.087, 9.405, 17.178], [7.766, 4.822, 22.172], [2.417, 8.276, 21.91], [2.422, 8.003, 25.321], [4.174, 9.147, 25.744], [0.673, 3.9, 25.747], [5.447, 8.583, 17.39], [7.673, 1.458, 25.694], [4.282, 5.272, 22.154], [4.172, 1.456, 25.689], [2.423, 4.225, 23.931], [9.422, 1.504, 23.738], [5.924, 8.001, 25.317], [9.422, 8.002, 25.318], [7.383, 6.913, 16.484], [2.083, 10.068, 13.306], [2.628, 8.238, 12.897], [2.398, 0.88, 15.469], [0.246, 8.691, 15.721], [8.128, 5.108, 15.693], [9.444, 0.383, 15.371], [2.59, 6.861, 14.46], [4.034, 1.755, 19.616], [2.179, 1.6, 19.975], [7.083, 8.734, 14.394], [6.906, 1.318, 16.159], [0.948, 1.996, 13.616], [8.7, 1.941, 16.128], [3.729, 8.824, 18.475], [4.21, 0.132, 18.19], [1.109, 6.86, 16.255], [3.049, 2.882, 17.813], [2.398, 6.609, 20.906], [4.308, 5.888, 17.83], [8.551, 7.549, 12.492], [7.383, 3.551, 18.692], [6.731, 10.077, 19.568], [5.476, 2.613, 18.409], [6.542, 8.215, 12.7], [0.766, 0.082, 16.354], [6.468, 4.662, 17.111], [8.842, 3.876, 17.263], [4.642, 4.596, 12.776], [3.53, 1.763, 13.041], [0.093, 1.995, 16.973], [8.63, 8.361, 15.637], [4.102, 3.385, 20.647], [1.358, 4.439, 19.544], [6.772, 5.226, 14.251], [1.492, 4.945, 16.648], [9.68, 6.276, 19.486], [9.668, 6.423, 15.467], [2.996, 5.108, 13.672]]}, "structure_after_r2SCAN": {"cell_angstrom": [10.5, 10.5, 31.0], "elements": "Si Si Si Si O Si O O O O O O O O Si O Si O O O O Si Si O Si O Si Si O Si O Si O O Si O O Si Si O Si O O O Si O Si O O O O O O O O Si O O O Si O O O O O O Si O O O Si O O O O Hf Hf Hf O O Hf O Hf O Hf O O Hf O O Hf Hf O O Hf Hf O O Hf Hf O O O O Hf O O Hf O Hf O O Hf O O O O O O O Hf O O O O Hf Hf O O O O O Hf Hf O O O O O O O O Hf Hf O O Zr O O Zr O O Nb O O O O Nb Nb O Zr O O O O Zr O O Nb Zr O O O O O Zr O O O O Nb O Nb", "tags": "101101010100101010011001100100000010100100011100110111110010110101011110122222222111122111122121111111221112212121212212111211212211122212122222111111111111111111111111111111111111111", "positions_angstrom": [[2.198, 1.12, 13.94], [0.029, 0.477, 6.244], [3.054, 2.528, 11.684], [1.924, 0.511, 9.852], [0.359, 4.674, 5.604], [8.282, 3.096, 11.5], [9.82, 3.483, 7.626], [8.043, 1.519, 11.742], [0.684, 6.24, 7.814], [6.81, 9.687, 11.516], [0.181, 1.954, 5.592], [3.672, 9.9, 7.896], [9.772, 7.829, 9.987], [10.15, 7.222, 5.615], [4.254, 4.089, 9.458], [7.643, 7.976, 5.693], [10.183, 6.436, 9.154], [6.54, 6.491, 7.491], [8.519, 3.264, 5.324], [3.142, 9.952, 10.287], [2.779, 6.373, 11.886], [5.299, 6.483, 8.503], [2.772, 0.63, 7.294], [2.055, 3.782, 12.107], [8.177, 0.011, 11.198], [7.267, 3.893, 7.546], [9.726, 9.904, 8.764], [0.598, 3.462, 12.948], [4.418, 3.445, 7.995], [9.18, 8.419, 6.12], [9.658, 9.838, 5.444], [4.358, 3.107, 6.425], [4.987, 6.878, 5.413], [2.139, 1.494, 8.522], [6.091, 5.072, 12.766], [1.559, 10.446, 6.452], [7.74, 1.898, 18.474], [0.732, 6.16, 6.184], [6.57, 6.749, 5.903], [5.041, 7.987, 9.173], [3.713, 6.039, 6.075], [9.44, 8.628, 7.739], [3.912, 6.239, 7.679], [4.217, 2.92, 10.622], [3.622, 8.812, 9.184], [4.617, 8.46, 12.76], [8.556, 4.02, 8.501], [9.779, 0.637, 7.688], [6.12, 6.437, 11.894], [0.707, 7.947, 12.24], [2.232, 6.563, 5.682], [9.724, 3.554, 12.141], [5.423, 5.237, 9.547], [9.472, 9.804, 11.85], [8.373, 3.259, 9.893], [9.747, 8.191, 11.644], [7.074, 5.351, 5.253], [8.817, 5.601, 8.824], [7.041, 3.929, 12.096], [9.993, 3.36, 6.015], [0.653, 5.802, 10.302], [1.903, 1.559, 11.052], [3.708, 4.437, 5.727], [0.642, 10.068, 9.576], [3.584, 1.677, 6.336], [0.953, 4.677, 13.965], [7.146, 3.866, 5.921], [2.876, 4.878, 9.668], [2.547, 7.608, 9.566], [8.423, 10.35, 9.607], [2.229, 6.183, 10.357], [5.812, 2.971, 5.691], [3.543, 4.505, 15.282], [0.208, 7.025, 25.754], [7.211, 7.024, 25.747], [3.711, 0.406, 24.277], [5.46, 3.07, 25.377], [7.21, 0.408, 24.278], [5.46, 4.541, 23.985], [8.962, 7.069, 23.792], [8.959, 3.07, 25.384], [3.729, 9.288, 22.325], [6.027, 10.778, 17.687], [6.936, 8.184, 21.608], [0.425, 0.408, 20.207], [5.461, 7.068, 23.792], [8.961, 4.541, 23.993], [4.188, 4.374, 17.179], [0.424, 10.512, 18.307], [5.86, 5.376, 19.79], [5.833, 7.036, 18.224], [7.211, 5.656, 24.274], [7.206, 4.218, 25.805], [0.321, 9.912, 22.129], [0.211, 5.658, 24.28], [0.788, 3.806, 17.875], [-0.06, 7.19, 18.143], [9.002, 10.041, 20.28], [8.698, 8.915, 21.929], [1.982, 5.032, 21.202], [0.169, 4.828, 22.169], [6.872, 2.992, 20.889], [1.957, 1.821, 23.795], [1.959, 9.794, 23.993], [8.912, 3.842, 21.844], [4.609, 8.246, 19.834], [7.831, 6.939, 19.036], [0.208, 0.408, 24.28], [5.462, 1.818, 23.794], [5.467, 9.474, 21.334], [1.956, 7.072, 23.796], [2.078, 9.539, 20.128], [3.71, 5.656, 24.276], [2.25, 8.439, 17.274], [3.712, 7.023, 25.75], [7.212, 10.674, 22.151], [8.959, 9.792, 23.988], [3.711, 4.216, 25.803], [9.787, 7.466, 21.064], [5.461, 9.79, 23.988], [5.456, 4.603, 21.527], [9.534, 2.056, 20.961], [8.335, 3.454, 14.981], [0.21, 1.775, 25.755], [8.757, 4.645, 20.025], [7.739, 1.155, 20.404], [1.96, 3.07, 25.38], [4.319, 1.019, 20.93], [7.209, 9.466, 25.805], [0.207, 9.468, 25.806], [7.602, 9.728, 17.298], [7.296, 5.114, 22.254], [1.97, 8.596, 21.972], [1.959, 8.32, 25.381], [3.711, 9.465, 25.804], [0.21, 4.218, 25.807], [5.054, 8.904, 17.502], [7.21, 1.775, 25.754], [3.81, 5.539, 22.219], [3.709, 1.774, 25.749], [1.96, 4.542, 23.991], [8.96, 1.821, 23.798], [5.46, 8.318, 25.377], [8.959, 8.319, 25.378], [7.009, 7.199, 16.558], [2.101, 10.114, 13.414], [2.587, 8.297, 12.884], [2.205, 1.032, 15.548], [-0.062, 8.974, 15.797], [7.836, 5.392, 15.812], [9.088, 0.621, 15.536], [2.449, 6.954, 14.456], [3.583, 2.071, 19.661], [1.686, 1.953, 19.956], [7.084, 8.799, 14.281], [6.536, 1.638, 16.25], [0.834, 2.002, 13.598], [8.353, 2.194, 16.28], [3.346, 9.125, 18.562], [3.766, 0.454, 18.266], [0.812, 7.145, 16.309], [2.675, 3.271, 17.927], [1.97, 6.917, 20.967], [4.045, 6.181, 17.827], [8.446, 7.511, 12.29], [7.105, 3.895, 18.821], [6.259, 10.451, 19.667], [5.126, 2.857, 18.529], [6.512, 8.176, 12.615], [0.481, 0.363, 16.408], [6.207, 4.881, 17.201], [8.641, 4.196, 17.422], [4.518, 4.616, 12.874], [3.436, 1.86, 13.12], [-0.174, 2.267, 16.994], [8.327, 8.672, 15.818], [3.619, 3.736, 20.641], [0.785, 4.923, 19.539], [6.633, 5.498, 14.229], [1.131, 5.212, 16.644], [9.504, 6.448, 19.543], [9.356, 6.709, 15.593], [2.837, 5.19, 13.712]]}, "run_times": ["melt and quench of 2 cells with the learned potential PET-MAD, 64 runs (183 atoms): 2,606 to 5,944 s each on 4 vCPUs (AMD EPYC, Intel Xeon).", "r²SCAN relaxation, 127 runs (183 atoms): 111 to 763 s each on 16 vCPUs (AMD EPYC, Intel Xeon).", "HSE06 single point, 4 runs (183 atoms): 611 to 882 s each on 16 vCPUs (AMD EPYC, Intel Xeon)."]}